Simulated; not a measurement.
{"formula": "PdSbS", "space_group": "Pca2_1", "property": "electric field gradients and quadrupole couplings", "method": {"name": "r²SCAN", "program": "dft", "known_error": "In our tests on 74 crystals, 83 quadrupole couplings of various elements lay typically 10% from the measured ones, and within 25% four times in five, though small ones can be far off."}, "notes": ["The gradients are for atoms at rest. Vzz is the tensor's principal value of largest size. A coupling is the size of eQVzz/h, for the isotope's tabulated quadrupole moment Q (Stone, IAEA, INDC(NDS)-0833, 2021).", "Spin–orbit coupling is left out, which can move the gradients at and beside Sb. In our tests it moved some heavy elements' by next to nothing, and Bi's in Bi₂Se₃ by over half."], "caution": "Some of these results are doubtful; see the notes after them.", "values": {"sites": {"Pd": {"Vzz_1e21_V_per_m2": null}, "Sb": {"Vzz_1e21_V_per_m2": 20.4, "asymmetry": 0.14, "Vzz_axis": "towards a neighbouring S", "isotope": "121Sb", "quadrupole_coupling_size_MHz": 268, "highest_NQR_line_MHz": 80.0}, "S": {"Vzz_1e21_V_per_m2": 6.02, "asymmetry": 0.39, "isotope": "33S", "quadrupole_coupling_size_MHz": 10.1, "highest_NQR_line_MHz": 5.18}}}, "structure": {"cell": {"a": 6.234, "b": 6.195, "c": 6.315}, "sites": [["Pd", "4a", 0.0062, 0.2372, 0], ["Sb", "4a", 0.1146, 0.6359, 0.117], ["S", "4a", 0.1165, 0.1329, 0.3912]], "relaxed_in": "r²SCAN", "starting_structure": "a calculated one from the Alexandria database"}, "ground_state": {"method": "r²SCAN", "program": "dft", "energy_above_hull_meV_per_atom": 29, "magnetic_order": "none"}, "notes_on_the_results": {"notes": ["In 10²¹ V/m², Vzz comes out as −0.92 (asymmetry 0.43) at Pd. That isn't given as a value, since it's what is left of large parts that cancel, on which our codes have disagreed.", "Among the atoms of Sb, Vzz lies along 4 different directions.", "By Löwdin's projections, Sb's p orbital along the axis of Vzz holds 0.80 electrons, and the two across it 1.07 each on average. These counts move charge from anions to cations, so they compare only between sites with like neighbours, and to about 0.03 electron. In our tests such counts followed large changes of a gradient, but not always those of about 10%.", "At S, a coarser mesh of k-points may change the gradient by up to a quarter, or by 0.04 × 10²¹ V/m² where it is small.", "The remaining notes are on the crystal's structure and ground state.", "The crystal lies 29 meV per atom above another structure of this formula, one from the Materials Project in space group P2_13."]}, "run_times": {"this_property": ["r²SCAN single point with electric field gradients (12 atoms, 700 k-points): 38 s on 16 vCPUs (Intel Xeon).", "r²SCAN single point with electric field gradients (12 atoms, 360 k-points): 67 s on 4 vCPUs (Intel Xeon).", "r²SCAN single point (12 atoms, 360 k-points): 1.9 min on 4 vCPUs (Intel Xeon).", "Together these used 22 vCPU-minutes."]}}